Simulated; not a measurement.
{"formula": "Mn3PSe8", "space_group": "R-3m", "property": "one free layer's structure and bands, and the energy to peel it off the crystal", "method": {"name": "r²SCAN+rVV10, with HSE06 for the gap that is marked so", "program": "dft", "known_error": "Layers with moments or a Hubbard U are all but untested against measurement, and in our tests of r²SCAN+rVV10 on others its exfoliation energies lay within the wide scatter of measurements for three crystals and 35% under the one measurement for a fourth, the gaps of 11 monolayers were on average a fifth narrower than tunnelling spectra give on a substrate (which itself narrows them), and the ionisation energies of three dichalcogenides were within 0.15 eV of the usual values on a substrate, so that with the narrow gaps their affinities came out 0.4 to 0.6 eV too large, while wide-gap BN's ionisation energy was 1.5 eV too small. Those tests were all without HSE06."}, "notes": ["Those differ slightly, which adds to the error of any difference between the runs, and can by itself fail a check.", "The layer's values leave out spin–orbit coupling.", "The free layer keeps the order of spins that it has within the crystal, though the crystal as a whole is antiferromagnetic, and no other was tried.", "The shortest contact between the crystal's layers is Se–Se.", "The layer was relaxed with about 14 Å of vacuum between its images, keeping its symmetry, and wasn't tested for distortions or unstable vibrations. Its cell is converged to about 0.3% by its stress, with any steps made between relaxations in fixed cells.", "The space group and the ground state are the bulk crystal's, as are the sizes of the errors in the later notes, though their warnings about the method hold for the layer too.", "The remaining notes are on the crystal's structure and ground state.", "r²SCAN+rVV10 can choose the wrong magnetic order, or give one to a crystal that really has none."], "caution": "Some of these results are doubtful; see the notes after them.", "values": {"exfoliation_energy_meV_per_Å2": 19.7, "exfoliation_energy_meV_per_atom": 71, "exfoliation_energy_from_a_better_stacking_meV_per_Å2": 20.7, "layer_band_gap_eV": 0.11, "layer_gap_is_direct": null, "layer_least_direct_gap_within_one_spin_eV": 0.11, "layer_least_direct_gap_at": "Γ", "layer_band_gap_hse06_eV": 0.0, "layer_ionisation_energy_eV": 5.42, "layer_electron_affinity_eV": 5.31, "layer_magnetic_order": "ferromagnetic", "layer_net_moment_μB_per_formula_unit": 8.01, "layer_thickness_between_outermost_nuclei_Å": 2.81, "layer_strain_when_freed_percent": -0.3, "layer_spacing_in_the_crystal_Å": 5.96, "shortest_contact_between_layers_Å": 3.78}, "structure": {"free_layer": {"layer_group_in_its_standard_setting": "p-3m1", "cell": {"a": 7.041, "b": 7.041, "gamma": 120.0}, "columns": ["element", "x", "y", "height_Å", "moment_within_its_sphere_μB"], "atoms": [["Mn", 0.0, 0.5, 0.0, 3.04], ["Mn", 0.5, 0.0, 0.0, 3.04], ["Mn", 0.5, 0.5, 0.0, 3.04], ["P", 0.0, 0.0, 0.0, -0.06], ["Se", 0.3333, 0.6667, -1.407, -0.12], ["Se", 0.3335, 0.1668, -1.384, -0.13], ["Se", 0.8333, 0.1668, -1.384, -0.13], ["Se", 0.8333, 0.6665, -1.384, -0.13], ["Se", 0.1668, 0.3335, 1.384, -0.13], ["Se", 0.1668, 0.8333, 1.384, -0.13], ["Se", 0.6665, 0.8333, 1.384, -0.13], ["Se", 0.6667, 0.3333, 1.407, -0.12]], "relaxed_in": "r²SCAN+rVV10"}, "bulk_crystal": {"cell": {"a": 7.059, "c": 17.889}, "sites": [["Mn", "9d", 0.5, 0, 0.5], ["P", "3b", 0, 0, 0.5], ["Se", "6c", 0, 0, 0.2451], ["Se", "18h", 0.1665, 0.8335, 0.0894]], "relaxed_in": "r²SCAN+rVV10", "starting_structure": "a guess, made by putting other elements into another crystal's structure, and relaxing or resizing it with learned potentials"}}, "ground_state": {"method": "r²SCAN+rVV10", "program": "dft", "energy_above_hull_meV_per_atom": 34, "magnetic_order": "antiferromagnetic"}, "notes_on_the_results": {"notes": ["By an estimate from runs of rigid layers, the crystal would gain 1.1 meV/Å² by sliding its layers to another stacking.", "The layer's gap comes out indirect, with its valence top at M and its conduction bottom at Γ, but by under 0.1 eV, too little for the method to settle.", "In HSE06, by the DFT code, at the same positions and without spin–orbit coupling, the layer's gap is zero. The crystal's gap in HSE06 is 0.12 eV.", "The remaining notes are on the crystal's structure and ground state.", "Calculated moments can open a gap as narrow as this crystal's in one that is really a metal, as r²SCAN's do in TaSe₂, though a real gap may also be wider."]}, "run_times": {"this_property": ["r²SCAN+rVV10 single point, 9 runs (spin-polarised): from 12 s (12 atoms, 64 k-points, cell with vacuum) to 6.0 min (24 atoms, 384 k-points) on 16 vCPUs (AMD EPYC), summing to 34 min.", "r²SCAN+rVV10 single point (12 atoms, 25 k-points, spin-polarised, cell with vacuum): 23 s on 4 vCPUs (AMD EPYC).", "r²SCAN+rVV10 relaxation in a fixed cell, 3 runs (12 atoms, 64 k-points, spin-polarised, cell with vacuum): from 16 s (4 steps) to 19 s (3 steps) on 16 vCPUs (AMD EPYC), summing to 53 s.", "r²SCAN+rVV10 single point with band energies, 2 runs (12 atoms, 25 k-points, spin-polarised, cell with vacuum): 27 s (bands at 47 k-points) and 44 s (bands at 52 k-points) on 16 vCPUs (AMD EPYC).", "HSE06 single point with band energies (12 atoms, 9 k-points, bands at 7 k-points, spin-polarised, cell with vacuum): 7.6 min on 16 vCPUs (AMD EPYC).", "HSE06 single point with band energies, 2 runs (spin-polarised): 5.2 min (12 atoms, 9 k-points, bands at 7 k-points, cell with vacuum) and 6.4 min (24 atoms, 16 k-points, bands at 4 k-points) on 32 vCPUs (AMD EPYC).", "PBEsol+U single point, 12 runs (4 k-points, spin-polarised): from 9 s to 17 s (both of those: 12 atoms, cell with vacuum) on 4 vCPUs (AMD EPYC), summing to 2.5 min.", "PBEsol+U search for the lowest filling of the orbitals, 2 runs (4 k-points, spin-polarised, light settings): 25 s (24 atoms) and 2.4 min (12 atoms, cell with vacuum) on 4 vCPUs (AMD EPYC).", "HSE06 single point with band energies, 2 runs (24 atoms, 16 k-points, spin-polarised): 53 s (bands at 3 k-points) and 72 s (bands at 4 k-points) on 32 vCPUs (AMD EPYC).", "Together these used 19 vCPU-hours."]}}